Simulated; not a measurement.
{"formula": "MnNi2Cu", "space_group": "I4/mmm", "property": "relaxed structure and formation energy", "method": {"name": "r²SCAN", "program": "dft", "known_error": "On magnetic metals in our tests, it missed measured formation enthalpies by 0.08 eV per atom and volumes by 2% on average. Its competing phases and elements may have used any of our builds. Put on one zero, their energies agreed within 0.13 meV per atom in nine of ten, but about one magnetic run in fifty ended in another state."}, "notes": ["A learned potential took the relaxation's first steps, and DFT finished it. No distortion of lower symmetry was looked for, except any that an order of spins or orbitals brings, so the crystal may be unstable against one.", "The hull is built from a list of measured and predicted phases of these elements, in the same method. Most of those were relaxed by a learned potential and then loosely by DFT, which in a few left the potential's cell as it was.", "In our tests the cohesive energies of 22 transition metals missed by 0.4 eV per atom on average, and a compound carries its elements' errors in proportion.", "The states at the Fermi level are averaged over about 0.1 eV.", "The formation energy is relative to antiferromagnetic δ-Mn (lower in r²SCAN than its usual form), ferromagnetic fcc Ni and fcc Cu.", "r²SCAN can give a metal moments that are too large, or that the real one lacks, and can choose the wrong order."], "values": {"formation_energy_eV_per_atom": -0.101, "energy_above_hull_meV_per_atom": 74, "cohesive_energy_eV_per_atom": 4.21, "band_gap_eV": 0.0, "states_at_fermi_level_per_eV_per_atom": 0.47, "unenhanced_sommerfeld_coefficient_mJ_per_K2_per_mol_of_atoms": 1.1, "density_g_per_cm3": 8.56, "volume_Å3_per_atom": 11.43, "magnetic_order": "ferromagnetic", "kind_of_order_is_decided_in_this_method": true, "net_moment_μB_per_formula_unit": 4.52, "dimensions_of_bonding": 3, "is_polar": false, "nearest_neighbours_Å": {"Mn–Ni": 2.5, "Ni–Cu": 2.5}, "neighbours": {"Mn": "8 Ni at 2.50 Å and 4 Cu at 2.59 Å [cuboctahedron]", "Ni": "4 Mn at 2.50 Å, 4 Cu at 2.50 Å and 4 Ni at 2.59 Å [cuboctahedron]", "Cu": "8 Ni at 2.50 Å and 4 Mn at 2.59 Å [cuboctahedron]"}, "shortest_distances_of_other_pairs_Å": {"Mn–Mn": 3.66, "Cu–Cu": 3.66}, "lowest_mixture_of_other_formulas": [{"formula": "MnNi3", "space_group": "Pm-3m", "share_of_atoms": 0.5, "formation_energy_eV_per_atom": -0.203, "structure_is_from": "the Materials Project"}, {"formula": "MnNi", "space_group": "Pm-3m", "share_of_atoms": 0.25, "formation_energy_eV_per_atom": -0.292, "structure_is_from": "the Materials Project"}, {"formula": "Cu", "share_of_atoms": 0.25}], "energy_above_that_mixture_meV_per_atom": 74}, "structure": {"cell": {"a": 3.66, "c": 6.829}, "sites": [["Mn", "2a", 0, 0, 0], ["Ni", "4d", 0, 0.5, 0.25], ["Cu", "2b", 0, 0, 0.5]], "relaxed_in": "r²SCAN", "before_relaxation": {"source": "a calculated one from the Alexandria database", "space_group": "I4/mmm", "cell": {"a": 3.668, "c": 6.918}, "sites": [["Mn", "2a", 0, 0, 0], ["Ni", "4d", 0, 0.5, 0.25], ["Cu", "2b", 0, 0, 0.5]]}}, "notes_on_the_results": {"notes": ["Another structure of this formula, one from Alexandria in space group P4/mmm, lies 32 meV per atom below the crystal. That structure has a formation energy of −0.133 eV per atom and 11.4 Å³ per atom, and is listed with 4 atoms in its primitive cell. On its own mesh of k-points, that structure's gap is zero in r²SCAN."]}, "run_times": {"relaxation_and_ground_state": ["The learned potential PET-OMat, first guess at the structure, which DFT may not use (4 atoms): 6 s on 4 vCPUs (Intel Xeon).", "r²SCAN single point, 10 runs (spin-polarised): from 6 s (4 atoms, 200 k-points) to 44 s (16 atoms, 243 k-points, light settings) on 4 vCPUs (Intel Xeon), summing to 3.5 min.", "r²SCAN single point, 4 runs (spin-polarised): from 8 s (16 atoms, 256 k-points, light settings) to 2.0 min (16 atoms, 1,200 k-points) on 16 vCPUs, summing to 2.6 min.", "r²SCAN relaxation (4 atoms, 800 k-points, spin-polarised, 6 steps): 22 s on 4 vCPUs (Intel Xeon).", "r²SCAN relaxation, 4 runs (spin-polarised): from 16 s (8 atoms, 392 k-points, 8 steps) to 50 s (16 atoms, 196 k-points, 7 steps) on 16 vCPUs, summing to 1.7 min.", "r²SCAN single point with band energies (4 atoms, 4,800 k-points, bands at 392 k-points, spin-polarised): 9 s on 16 vCPUs (AMD EPYC).", "Together these used 86 vCPU-minutes."]}}